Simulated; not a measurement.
{"formula": "BaSr3Zn", "space_group": "Pm-3m", "property": "plasma frequency and Fermi velocity", "method": {"name": "r²SCAN", "program": "The DFT code and BoltzTraP2 26.3.1", "known_error": "In our tests on 28 metals, its plasma frequencies missed the measured ones by 13% in the median and were mostly too high, most of all in the magnets Fe and FeSn, at 1.7 and 2.6 times the measured."}, "notes": ["BoltzTraP2 interpolated the bands from 44 irreducible k-points. The sums over the Fermi surface are at 300 K, without spin–orbit coupling. The plasma frequency is Drude's, unscreened. All electrons are taken to have one mean free path λ, which isn't calculated. Correlations that make electrons heavier are left out.", "These are the figures of the magnetic order that is given, and can change much with that order.", "The remaining notes are on the crystal's structure and ground state.", "r²SCAN can give a metal moments that are too large, or that the real one lacks, and can choose the wrong order."], "structure": {"cell": {"a": 6.364}, "sites": [["Ba", "1a", 0, 0, 0], ["Sr", "3c", 0, 0.5, 0.5], ["Zn", "1b", 0.5, 0.5, 0.5]], "relaxed_in": "r²SCAN", "starting_structure": "a calculated one from the Alexandria database"}, "values": {"plasma_frequency_eV": 1.98, "rms_fermi_velocity_1e5_m_per_s": 3.91, "resistivity_times_mean_free_path_1e-16_ohm_m2": 52.5, "spin_polarisation_of_current_percent": 96}, "ground_state": {"method": "r²SCAN", "program": "dft", "energy_above_hull_meV_per_atom": 45, "magnetic_order": "ferrimagnetic"}, "notes_on_the_results": {"notes": ["The mean plasma frequency is 0.28 eV for the spin of the positive moments and 1.96 eV for the spin of the negative moments, which add in squares. In these sums the two spins have 0.04 and 0.47 states per eV and atom, with root-mean-square velocities of 2.00 and 4.03 × 10⁵ m/s. With one relaxation time, the current's spin polarisation is 96%, in favour of the spin of the negative moments."]}, "run_times": {"this_property": ["r²SCAN single point with band energies, 2 runs (5 atoms, 8×8×8 k-mesh, spin-polarised): 27 s (bands at 28 k-points) and 43 s (bands at 44 k-points) on 4 vCPUs (AMD EPYC).", "r²SCAN single point with band energies (5 atoms, 8×8×8 k-mesh, bands at 320 k-points, spin-polarised): 14 s on 16 vCPUs (AMD EPYC).", "BoltzTraP2, band interpolation and Boltzmann transport, 2 runs (5 atoms, 13 bands): 4 s (28 irreducible k-points) and 4 s (44 irreducible k-points) on 4 vCPUs (AMD EPYC).", "Together these used 8.9 vCPU-minutes."]}}